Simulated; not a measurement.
{"formula": "Ti3Rh2Pt", "space_group": "P4/mmm", "property": "magnetic ordering temperature, exchange couplings and magnons", "method": {"name": "r²SCAN linear response, with a classical Monte Carlo", "program": "The DFT code and UppASD 6.0.2"}, "notes": ["The spins are turned slightly, with all the electrons free to relax, and the energy is mapped on E = −Σ J e·e over pairs of unit vectors, so a positive J favours parallel spins.", "The Curie–Weiss temperature is much rougher than an ordering temperature, and can have the wrong sign where couplings compete.", "A coupling's neighbours are the number of such pairs that an atom of its first site has, on average.", "An element's sites are numbered as they come in the structure.", "The values leave out spin–orbit coupling.", "The remaining notes are on the crystal's structure and ground state.", "r²SCAN can give a metal moments that are too large, or that the real one lacks, and can choose the wrong order."], "caution": "Some of these results are doubtful; see the notes after them.", "values": {"neel_temperature_K": 117, "mean_field_temperature_K": 242, "curie_weiss_temperature_K": 226, "model_keeps_the_order": true, "magnon_bandwidth_meV": 510, "fastest_magnon_speed_km_per_s": 7.5, "mean_spins_with_what_they_induce_μB": {"Ti2": 0.6}, "chief_couplings": [{"pair": "Ti2–Ti2", "distance_Å": 2.9, "neighbours": 4, "spins": "parallel", "J_meV": 19.4}, {"pair": "Ti2–Ti2", "distance_Å": 3.78, "neighbours": 1, "spins": "opposed", "J_meV": -0.9}, {"pair": "Ti2–Ti2", "distance_Å": 4.1, "neighbours": 4, "spins": "parallel", "J_meV": -2.5}, {"pair": "Ti2–Ti2", "distance_Å": 5.8, "neighbours": 4, "spins": "parallel", "J_meV": -2.1}, {"pair": "Ti2–Ti2", "distance_Å": 6.92, "neighbours": 1, "spins": "parallel", "J_meV": 1.8}, {"pair": "Ti2–Ti2", "distance_Å": 6.92, "neighbours": 4, "spins": "opposed", "J_meV": 0.0}, {"pair": "Ti2–Ti2", "distance_Å": 7.5, "neighbours": 4, "spins": "parallel", "J_meV": 0.31}, {"pair": "Ti2–Ti2", "distance_Å": 7.5, "neighbours": 8, "spins": "opposed", "J_meV": -0.19}]}, "structure": {"cell": {"a": 2.902, "c": 10.692}, "sites": [["Ti", "1a", 0, 0, 0], ["Ti", "2g", 0, 0, 0.3232], ["Rh", "2h", 0.5, 0.5, 0.1535], ["Pt", "1d", 0.5, 0.5, 0.5]], "relaxed_in": "r²SCAN", "starting_structure": "a calculated one from the Alexandria database"}, "ground_state": {"method": "r²SCAN", "program": "dft", "energy_above_hull_meV_per_atom": 35, "magnetic_order": "antiferromagnetic", "kind_of_order_is_decided_in_this_method": false}, "notes_on_the_results": {"notes": ["In this calculation it is a metal. The moment on Ti1 (0.11 μB) counts as induced, and not as a spin. Induced moments are by Hirshfeld's partitioning.", "All of one atom's couplings add up to: Ti2 +62.5 meV. In such a sum each counts as positive where it favours this order. The model fades them out between 12 and 24 Å, and each sum is of the faded ones, though the chief couplings are given whole. In the model, parallel spins lie 2.1 meV per spin above this order, with the structure held.", "In the model this order is stable against every small turn, so no spiral, canting or other order lies lower.", "Moments this small change their size as they turn, which the model leaves out, so the temperatures may be wrong by a factor of two or more. Couplings that oppose this order cancel 33% of those that favour it. The Monte Carlo's figure is sensitive to errors in that share.", "The magnons are from linear spin-wave theory without anisotropy. The higher magnons would be broadened by the electrons' spin flips. The model holds these small moments at a fixed size, so its magnons may be far off.", "The response is on a k-mesh of 867 points, with a smearing of 0.1 eV.", "A metal's distant couplings converge slowly. In our test on 142 metals of up to 16 atoms, by the force theorem, a k-mesh 1.5 times as fine, with the couplings faded out by 36 Å, changed the mean-field temperature by a median 1%. It changed those stiffnesses and magnon speeds that we would give as values by a median 3%, and one in ten by over 14%, and it reversed the order's stability against small turns in 9 of the metals.", "The remaining notes are on the crystal's structure and ground state.", "The magnetic order is undecided, since the lowest states are too close to rank with confidence."]}, "run_times": {"this_property": ["r²SCAN single point (12 atoms, 98 k-points, spin-polarised, light settings): 14 s on 4 vCPUs (Intel Xeon).", "r²SCAN single point with exchange couplings (12 atoms, 867 k-points, spin-polarised): 22 min on 16 vCPUs (Intel Xeon).", "UppASD, classical Heisenberg Monte Carlo temperature scan with the model's ground state and spin waves (4 spins and 2,608 couplings per cell, supercells of some thousands of spins): 15 min on 4 vCPUs (Intel Xeon).", "Together these used 6.8 vCPU-hours."]}}